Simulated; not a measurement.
{"formula": "Pd12Pt5Au", "space_group": "C2/m", "property": "Mössbauer parameters", "of": {"nucleus": "197Au"}, "method": {"name": "r²SCAN", "program": "dft", "known_error": "Those of linear gold(I) were 11 to 38% too small, and those of square-planar gold(III) up to 1.9 mm/s off, most of all where the measured one is near zero. These runs use the DFT code's usual PAW data, as the ground state did."}, "notes": ["The hyperfine field rests on the calculated magnetic order, leaves out its orbital and dipolar parts, which can be as large, and isn't given as a value. It has hardly been tested at this nucleus, and may be several times off.", "Spin–orbit coupling is left out, which can move the gradients at and beside Pt and Au. In our tests it moved some heavy elements' by next to nothing, and Bi's in Bi₂Se₃ by over half.", "The gradients are those of the magnetic state, whose order, uneven filling of the orbitals or slight distortion can give a site a gradient or an asymmetry that the structure's symmetry forbids.", "The remaining notes are on the crystal's structure and ground state.", "The magnetic orders were compared without spin–orbit coupling, which is strong on Pt, and can change which is lowest."], "caution": "The crystal's structure or ground state is in some doubt; see the notes after the results.", "structure": {"cell": {"a": 14.413, "b": 8.322, "c": 4.821, "beta": 109.16}, "sites": [["Pd", "4g", 0, 0.3322, 0], ["Pd", "4h", 0, 0.1642, 0.5], ["Pd", "8j", 0.1663, 0.1665, 0.3338], ["Pd", "8j", 0.1676, 0.3333, 0.8325], ["Pt", "2a", 0, 0, 0], ["Pt", "4i", 0.1658, 0, 0.8351], ["Pt", "4i", 0.3313, 0, 0.6713], ["Au", "2d", 0, 0.5, 0.5]], "relaxed_in": "r²SCAN", "starting_structure": "a calculated one from the Alexandria database"}, "values": {"sites": {"Au": {"isomer_shift_mm_per_s": null, "quadrupole_splitting_mm_per_s": 0.08, "Vzz_1e21_V_per_m2": 0.76, "asymmetry": 0.25, "Vzz_axis": "along c", "contact_hyperfine_field_T": null}}}, "ground_state": {"method": "r²SCAN", "program": "dft", "energy_above_hull_meV_per_atom": 16, "magnetic_order": "ferromagnetic"}, "notes_on_the_results": {"notes": ["The parameters are for atoms at rest. Velocities are for the γ ray of 77.3 keV. The splitting has the sign of eQVzz, for the ground level's tabulated quadrupole moment Q of +547 mb (Stone, IAEA, INDC(NDS)-0833, 2021).", "At Au the isomer shift comes out as +0.94 mm/s.", "At Au the calculation gives a contact hyperfine field of −19.1 T, counted as positive along the crystal's net spin moment.", "By Löwdin's projections in the DFT code, Au's d orbitals hold 9.69 electrons, and dxy + dx²−y² − (dxz + dyz)/2 − dz² is 0.00, with z along the axis of Vzz. These counts move charge from anions to cations, so they compare only between sites with like neighbours, and to about 0.03 electron. A positive imbalance makes Vzz more positive, but uneven p orbitals, which aren't counted, often outweigh it.", "The isomer shift is against a source in Pt, from the density at the nucleus by a straight line that is fitted to the measured shifts of 12 sites. It misses those by nearly a fifth of their range, so the shift isn't given as a value.", "The remaining notes are on the crystal's structure and ground state.", "DFT often gives a metal weak moments that the real one lacks, so this one's may not be real.", "Spin–orbit coupling takes the ground state's density of states at the Fermi level from 1.32 to 1.63 per eV per atom. So large a change may come from a sharp peak, and is then unreliable.", "Spin–orbit coupling takes the ground state's largest spin moment from 0.46 to 0.13 μB."]}, "run_times": {"this_property": ["r²SCAN single point with electric field gradients (18 atoms, 704 k-points, spin-polarised): 5.7 min on 16 vCPUs (Intel Xeon).", "r²SCAN single point with electric field gradients on a coarser k-mesh as a check (18 atoms, 324 k-points, spin-polarised): 4.1 min on 16 vCPUs (Intel Xeon).", "r²SCAN single point (18 atoms, 768 k-points, spin-polarised): 7.7 min on 16 vCPUs (Intel Xeon).", "Together these used 4.7 vCPU-hours."]}}